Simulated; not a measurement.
{"material": "amorphous Si₅₈N₄₂ at 2.301 g/cm³", "family": "covalent amorphous films", "design": {"base": "Si", "second": "N", "second_percent": 42, "third": null, "third_percent": 0, "fourth": null, "fourth_percent": 0, "packing": 83}, "nominal_atomic_percent": {"N": 42.0, "Si": 58.0}, "method": "Learned potentials (NEPs) cooled 6 melts of about 100 atoms (starting temperature 3300 to 3800 K) at 5.8 to 6.6 K/ps, at the design's density. Of several coolings of each, the amorphous one of lowest energy was annealed by the learned potential PET-MAD. The amorphous ones were 6 from NEP89. r²SCAN+rVV10 then relaxed each glass's atoms at 0 K. Springs hindered gas molecules from forming while it was hot, and where there is Si they also hinder any O from bonding to C or H. The density is an input. So fast a quench leaves far more dangling bonds than a real film has, and the composition may really crystallise or unmix. VASP then calculated the cells in r²SCAN+rVV10 at one k-point, without spin. A cell counts as relaxed if no force is over 0.15 eV/Å. A learned potential proposes how the ions follow a strain or a field, and directions in which it slides are pinned. That can leave one cell's modulus a fifth too high. The moduli are Voigt's averages, an upper bound. Neighbours are counted within 0.4 Å of the sum of their covalent radii but not across four-membered rings, and their means are over the atoms other than hydrogen. The mean bond length averages each kind of bond's median, and leaves out bonds to hydrogen. The formation energy is from the elements' crystals and molecules, whose runs had their own cutoff and k-meshes, with no correction. The electrons' responses are plain r²SCAN's. The spectrum is of independent electrons on a finer mesh, with the empty bands raised by HSE06's shift. The index is at 633 nm, from ε∞ in a finite field, with that spectrum's dispersion. A defect's absorption can pull a cell's index below √ε∞.", "check_against_measurements": {"summary": "Against measurements on deposited films, at their measured densities, this method's mean error, and its root-mean-square error in a change, were: Young's modulus 15% high and 31% (9 cases, and 4 with no value); index 31% high and 76% (10 cases, and 7 with no value); dielectric constant κ 4% low and 23% (13 cases, and 1 with no value). Over amorphous materials of all sorts, they were 1% high and 2% for 50 bond lengths, and 1% high and 13% for 53 coordination numbers. The index did no better than predicting no change. No formation energy or thermal conductivity was compared.", "properties": {"Young's modulus": {"bar": "missed, with an error in a change of 31%, against a bar of 22% and 143% for predicting no change", "least_change_taken_as_resolved": "37%"}, "dielectric constant κ": {"bar": "missed, with an error in a change of 23%, against a bar of 15% and 40% for predicting no change", "least_change_taken_as_resolved": "27%"}, "mean bond length": {"bar": "missed, with an error in a change of 2.7% among films, against a bar of 2% and 22% for predicting no change", "least_change_taken_as_resolved": "4%"}, "mean coordination number": {"bar": "missed, with an error in a change of 13% (15% among films), against a bar of 10% and 69% for predicting no change", "least_change_taken_as_resolved": "17%"}}, "failed": {"refractive index": "an error in a change of 76%, against a bar of 3.5% and 18% for predicting no change"}}, "density_g_per_cm3": {"mean": 2.301, "standard_error": 0.0, "cells": 5}, "youngs_modulus_gpa": {"mean": 144.267, "standard_error": 1.556, "cells": 5}, "refractive_index": {"mean": 2.821, "standard_error": 0.086, "cells": 3}, "static_dielectric_constant": {"mean": 10.563, "standard_error": 0.407, "cells": 3}, "mean_coordination": {"mean": 3.488, "standard_error": 0.01, "cells": 5}, "mean_bond_length_angstrom": {"mean": 1.946, "standard_error": 0.003, "cells": 5}, "formation_energy_ev_per_atom": {"mean": -0.621, "standard_error": 0.007, "cells": 5}, "pressure_gpa": {"mean": -6.415, "standard_error": 0.625, "cells": 5}, "reuss_lower_bound_on_youngs_modulus_gpa": 132.104, "neighbours": {"N": {"Si": {"number": 2.995, "median_distance_angstrom": 1.764}}, "Si": {"N": {"number": 2.169, "median_distance_angstrom": 1.764}, "Si": {"number": 1.676, "median_distance_angstrom": 2.415}}}, "notes_on_the_results": {"remarks": ["At this density 1 of the 6 melts ended with a large hole, or with no network that runs through the cell in all three directions, and is left out.", "Cell 3 gave no response to a field. Its ε∞ was very uneven or far too large, as a level in the gap can make it, and is left out.", "The cells that count have small voids, as 4% of their volume lies over 2.5 Å from any atom.", "HSE06's highest filled and lowest empty levels at Γ, which may be a defect's, lie 1.08, 0.98, 0.63, 0.99 eV apart in the cells. It puts the six levels on each side of the gap 0.46 eV further apart, on average, than r²SCAN does.", "The cells' own indices are 2.779, 2.982, 2.696.", "These cells' mean spectrum absorbs at the index's wavelength (α is about 90,000 cm⁻¹), so that figure is the real part."]}, "run_times": ["melt and quenches on learned NEPs in LAMMPS, and an anneal on PET-MAD-S 1.6, 6 runs (100 atoms): 2,469 to 5,975 s each on 4 vCPUs (AMD EPYC, Intel Xeon).", "r²SCAN+rVV10 relaxation in VASP, 5 runs (100 atoms): 708 to 1,169 s each on 16 vCPUs (AMD EPYC, Intel Xeon).", "r²SCAN response to a field in VASP, 4 runs (100 atoms): 1,042 to 3,832 s each on 16 vCPUs (AMD EPYC, Intel Xeon).", "r²SCAN response to a field in VASP (again, by damped steps, as the Born charges had missed their sum rule), 3 runs (100 atoms): 6,311 to 7,394 s each on 16 vCPUs (AMD EPYC).", "r²SCAN+rVV10 force constants in VASP, 4 runs (100 atoms): 801 to 1,565 s each on 16 vCPUs (AMD EPYC, Intel Xeon).", "r²SCAN+rVV10 elastic constants in VASP, 5 runs (100 atoms): 770 to 1,224 s each on 16 vCPUs (AMD EPYC, Intel Xeon).", "HSE06 levels in VASP, 4 runs (100 atoms): 108 to 127 s each on 16 vCPUs (AMD EPYC, Intel Xeon).", "r²SCAN optical spectrum in VASP, 4 runs (100 atoms): 388 to 1,026 s each on 16 vCPUs (AMD EPYC, Intel Xeon).", "r²SCAN response to a field in VASP (again, by damped steps, as the Born charges had missed their sum rule), with no result: 10,956 s on 16 vCPUs (AMD EPYC)."]}